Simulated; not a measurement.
{"formula": "ZrMoO4", "space_group": "C2/m", "property": "orbital make-up of the electronic states", "method": {"name": "r²SCAN+U (U = 2.7 eV on Mo), with Löwdin's projections of the states", "program": "our DFT code", "known_error": "In our tests on eleven compounds of Cr to Ni, VASP's U, which acts on other orbitals than our DFT code's, gave the d states 1 to 9 points more of the valence edge, in one made the lowest empty state another band's, and moved the d states' centre up by up to 0.4 eV and the anion's p down by up to 0.6 in the five where those were compared, while another choice of orbitals often changes a share by 10 to 60% of itself."}, "notes": ["Our DFT code projects the states on free atoms' orbitals, made orthogonal by Löwdin's method, and our own script averages over energy, so counts and shares are approximate.", "A shell's centre is the mean energy of the middle 80% of its filled states, over all its element's atoms, and its marks are the means around their 10% and 90% points. Its count includes its share of the bonds, so a formally empty shell has one too.", "What a shell has below the lowest energy that is counted, as in the 2s bands of N, O and F, is left out, so its count can be short.", "Energies are from the valence-band top, and states are counted down to −12 eV. A shell may have gaps between its marks, so its centre is a mean and needn't be a level. Weight in a distant band can pull a mark far out, and the centre too.", "The U lowers the filled states of the shell that it acts on and raises the empty ones, so these figures depend on its size.", "The shares of the highest filled and the lowest empty state are means over any states that are degenerate with them. Those within 0.3 eV can differ, since a flatter band nearby can outweigh that state.", "The rest of the states lies in shells that aren't named, such as most elements' outer s, or in no orbital, as between the atoms. Most metals' empty p shells aren't projected on, so their neighbours' counts and shares take in part of that weight.", "The remaining notes are on the crystal's structure and ground state.", "The gap in r²SCAN+U may be too narrow, but a U on Mo or W can also open a gap in a crystal that is really a metal.", "r²SCAN+U can choose the wrong magnetic order, or give one to a crystal that really has none.", "With a U, an order of the d orbitals can distort a crystal far more than it really does."], "caution": "The crystal's structure or ground state is in some doubt; see the notes after the results.", "structure": {"cell": {"a": 6.772, "b": 6.723, "c": 3.236, "beta": 91.34}, "sites": [["Zr", "2a", 0, 0, 0], ["Mo", "2d", 0, 0.5, 0.5], ["O", "4h", 0, 0.1984, 0.5], ["O", "4i", 0.3116, 0, 0.0122]], "relaxed_in": "r²SCAN+U (U = 2.7 eV on Mo)", "starting_structure": "a calculated one from the Alexandria database"}, "values": {"filled_shells": {"Zr 4d": {"electrons_per_atom": 1.7, "centre_eV": -4.56, "lower_mark_eV": -6.0, "upper_mark_eV": -2.3}, "Mo 4d": {"electrons_per_atom": 3.7, "centre_eV": -3.57, "lower_mark_eV": -6.1, "upper_mark_eV": -0.3}, "O 2p": {"electrons_per_atom": 4.9, "centre_eV": -3.68, "lower_mark_eV": -5.7, "upper_mark_eV": -1.9}}, "shares_within_0.3_eV_of_the_valence_band_top_percent": {"Mo 4d": 52, "O 2p": 41, "Zr 4d": 4, "the rest": 3}, "shares_within_0.3_eV_of_the_conduction_band_bottom_percent": {"Mo 4d": 65, "O 2p": 19, "Zr 4d": 13, "the rest": 3}, "shares_of_the_highest_filled_state_percent": {"Mo 4d": 48, "O 2p": 46, "Zr 4d": 3, "the rest": 3}, "shares_of_the_lowest_empty_state_percent": {"Mo 4d": 68, "Zr 4d": 15, "O 2p": 14, "the rest": 3}}, "ground_state": {"method": "r²SCAN+U", "program": "our DFT code", "energy_above_hull_meV_per_atom": 67, "magnetic_order": "antiferromagnetic"}, "notes_on_the_results": {"notes": ["The remaining notes are on the crystal's structure and ground state.", "The crystal's relaxation began in space group Cmmm with 6 atoms in the primitive cell, and didn't keep that symmetry.", "The electrons with a U may settle in several states, and this is the lowest that a search found in this cell.", "A U works against bonds between atoms of Mo or W, and favours moments in their place: in our tests with r²SCAN, it removed the pairs of MoO₂'s measured structure, and took the real La₂Mo₂O₇ from 9 to 67 meV per atom above the hull. Here such atoms have moments and lie near enough to bond, so those moments, the structure and any gap may be false, and the crystal may seem more stable than it is."]}, "run_times": {"this_property": ["Our DFT code, r²SCAN+U single point with density of states (12 atoms, 144 k-points, 1,224-point k-mesh for the density of states, spin-polarised): 39 s on 16 vCPUs (AMD EPYC)."]}}